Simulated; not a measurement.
{"formula": "ZnFeO(PO4)", "space_group": "Cc", "property": "piezoelectric response", "method": {"name": "r²SCAN+U (U = 2.5 eV on Fe), from the Berry phases and stresses of strained cells, the Born charges and the vibrations at Γ, at 0 K, with those charges from Berry phases, and with the electronic permittivity in HSE06, in its magnetic order and averaged over that order's domains", "program": "dft", "known_error": "In our tests of r²SCAN on three crystals like wurtzite, d₃₃ was 2 to 20% from the measured one, and a soft crystal's coefficients, or those whose electrons' and atoms' parts largely cancel, can be much further off; none of those tests was on a magnet."}, "notes": ["Perturbation theory here doesn't take r²SCAN with spin, so the electronic permittivity, on which k² and g rest in part, is HSE06's. In our tests HSE06's electronic permittivity was 5% below the measured one in MnO, and 7 to 25% below PBEsol+U's in four oxides.", "The coefficients are the independent ones of one structural domain, in Voigt's notation, with x along a and y in the plane of a and b. e is for a held strain, and d for a free crystal. Both change sign in the inverted crystal.", "The remaining notes are on the crystal's structure and ground state.", "In our tests on oxides, the gap in r²SCAN with a U missed measured ones by 0.5 eV on average, and was about as often too wide as too narrow.", "r²SCAN+U can choose the wrong magnetic order, or give one to a crystal that really has none."], "structure": {"cell": {"a": 7.364, "b": 8.032, "c": 7.07, "beta": 117.69}, "sites": [["Zn", "4a", 0, 0.188, 0], ["Fe", "4a", 0.002, 0.495, 0.2713], ["P", "4a", 0.0026, 0.1402, 0.5211], ["O", "4a", 0.0026, 0.4178, 0.02], ["O", "4a", 0.0229, 0.2494, 0.355], ["O", "4a", 0.1828, 0.0135, 0.6232], ["O", "4a", 0.3208, 0.4847, 0.9152], ["O", "4a", 0.4831, 0.2532, 0.1913]], "relaxed_in": "r²SCAN+U (U = 2.5 eV on Fe)", "starting_structure": "a calculated one from the Materials Project"}, "values": {"largest_longitudinal_e_C_per_m2": 2.62, "largest_longitudinal_d_pC_per_N": 18.0, "largest_shear_d_pC_per_N": 18.4, "size_of_hydrostatic_d_pC_per_N": 10.6, "largest_longitudinal_g_mV_m_per_N": 70.1, "largest_thickness_coupling_k2_percent": 14.6, "largest_shear_thickness_coupling_k2_percent": 9.7, "largest_clamped_film_e31f_C_per_m2": 1.24, "largest_harvesting_figure_GPa": 10.8, "e_C_per_m2": {"e11": 0.26, "e12": 0.27, "e13": 0.71, "e15": -0.38, "e24": 0.13, "e26": -0.08, "e31": -0.52, "e32": -0.51, "e33": -1.98, "e35": 0.98}, "d_pC_per_N": {"d11": 1.2, "d12": -1.5, "d13": 4.2, "d15": -6.2, "d24": 1.9, "d26": -1.3, "d31": -1.2, "d32": 4.8, "d33": -13.4, "d35": 15.2}, "elastic_constants_GPa": {"C11": 156, "C12": 88.6, "C13": 81.7, "C22": 319, "C23": 122, "C33": 169, "C44": 58.7, "C55": 61.3, "C66": 43.8, "C15": 22.8, "C25": -19.3, "C35": -12.4, "C46": -12.5}}, "ground_state": {"method": "r²SCAN+U", "program": "dft", "energy_above_hull_meV_per_atom": 38, "magnetic_order": "antiferromagnetic"}, "notes_on_the_results": {"notes": ["The longitudinal e is largest in size along (x, y, z) = (−0.42, 0.00, 0.91), at −2.62 C/m². Of that, +0.07 comes from the electrons with the atoms held, and −2.69 from the atoms' shifts, to which the vibration at 56 cm⁻¹ (63% Zn, 23% Fe and 11% O, by kinetic energy) gives −2.26.", "A plate's most nearly longitudinal thickness vibration has a coupling k² of up to 14.6%, with the plate's normal along c, which is (x, y, z) = (−0.46, 0.00, 0.89). Along it, the static permittivity with the cell held is 23.9, and the stiffness against stretching is 189 GPa. A shear thickness vibration's k² is up to 9.7%, with the normal along (x, y, z) = (−0.32, 0.58, 0.75). Its motion is along (x, y, z) = (0.32, 0.73, −0.61), with an e of 1.01 C/m² in size and a stiffness at zero field of 56.4 GPa. The static permittivity along that normal is 18.9.", "In a film that its substrate holds in the plane, the transverse coefficient e₃₁,f, which is the charge on its faces for a stretch in the plane, is up to 1.24 C/m² in size, with the film's normal along (x, y, z) = (−0.41, 0.00, 0.91). With that normal, e₃₁,f is +1.24 C/m² for a stretch along (x, y, z) = (0.00, 1.00, 0.00), against +0.64 for one across that. Of the +1.24, −0.11 comes from the electrons with the atoms held, and +1.35 from the atoms' shifts, to which the vibration at 56 cm⁻¹ (63% Zn, 23% Fe and 11% O, by kinetic energy) gives +0.83. The harvesting figure e₃₁,f²/ε is up to 10.8 GPa, with the normal along (x, y, z) = (−0.13, 0.86, 0.50), where e₃₁,f is 1.13 C/m² in size and the film's relative permittivity is 13.2.", "In size, the largest longitudinal d is 18.0 pC/N, along (x, y, z) = (−0.41, 0.00, 0.91). The largest voltage coefficient g of a plate with electrodes on its faces, which is d over the free crystal's permittivity, both along its normal, is 70.1 mV m/N, along c, which is (x, y, z) = (−0.46, 0.00, 0.89). The largest shear coefficient of any cut is 18.4 pC/N in size, with the field along (x, y, z) = (−0.20, 0.54, 0.82), and the shear in a plane that contains the field. The hydrostatic coefficient, which is the polarisation that an equal pressure on all sides gives, is 10.6 pC/N in size.", "For comparison, the crystal was relaxed again and calculated wholly in PBEsol, with a U of 3.5 eV on Fe. Its volume there is 0.2% larger. Its gap on the k-mesh is then 1.94 eV. That gives a largest longitudinal e of 2.35 C/m² and d of 18.4 pC/N. That relaxation, and any run in PBEsol with phonons or Berry phases, count in this record's times, but not in its values.", "The remaining notes are on the crystal's structure and ground state.", "The crystal's relaxation began in space group P1 with 16 atoms in the primitive cell, and ended within 0.03 Å of the higher symmetry of space group Cc."]}, "run_times": {"this_property": ["r²SCAN+U finite-difference Γ-point phonons with their ground state (32 atoms, 48 k-points, spin-polarised): 19 min on 16 vCPUs (AMD EPYC).", "r²SCAN+U single point with Berry-phase polarisation, 110 runs (32 atoms, spin-polarised): from 13 s (48 k-points) to 2.7 min (4×4×4 k-mesh) on 16 vCPUs, summing to 58 min.", "HSE06 single point (32 atoms, 18 k-points, spin-polarised): 39 s on 16 vCPUs (AMD EPYC).", "HSE06 DFPT permittivity and Born charges with their ground state (32 atoms, 18 k-points, further k-points of its own for the field's response, spin-polarised): 13 min on 32 vCPUs (AMD EPYC).", "PBEsol+U single point (32 atoms, 36 k-points, spin-polarised): 9 s on 16 vCPUs (AMD EPYC).", "PBEsol+U relaxation, 2 runs (32 atoms, spin-polarised): 42 s (36 k-points, 9 steps) and 57 s (120 k-points, 2 steps) on 16 vCPUs (Intel Xeon).", "PBEsol+U single point with band energies, 2 runs (32 atoms, 120 k-points, spin-polarised): 41 s (bands at 20 k-points) and 1.9 min (bands at 137 k-points) on 16 vCPUs.", "PBEsol+U DFPT Γ-point phonons, permittivity and Born charges with their ground state (32 atoms, 48 k-points, further k-points of its own for the field's response, spin-polarised): 6.2 min on 16 vCPUs (Intel Xeon).", "PBEsol+U single point with Berry-phase polarisation, 13 runs (32 atoms, 100 k-points, spin-polarised): 17 to 43 s each on 16 vCPUs, summing to 4.6 min.", "Together these used 32 vCPU-hours."]}}